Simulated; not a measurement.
{"formula": "LiWMoO3(PO4)2", "space_group": "Cm", "property": "band gap", "method": {"name": "HSE06, without phonons or spin–orbit coupling", "program": "dft", "known_error": "In our one test on a magnet of a 4d or 5d metal HSE06's gap was about 2 eV wider than the measured one, and in 44 magnetic insulators of 3d metals it missed by 0.7 eV on average."}, "notes": ["Whether the gap is direct is judged in the zone of the magnetic cell, which is twice as large as the crystal's primitive cell and folds its bands.", "Spin–orbit coupling, which is left out, may change this gap.", "An atomic sphere holds only a third to three quarters of a 4d or 5d ion's spin.", "The remaining notes are on the crystal's structure and ground state.", "The gap in r²SCAN+U may be too narrow, but a U on Mo or W can also open a gap in a crystal that is really a metal.", "r²SCAN+U can choose the wrong magnetic order, or give one to a crystal that really has none.", "A U can give moments to a compound with one d electron that really has none, as it does the metal SrVO₃, and VO₂, whose ions really pair."], "caution": "Some of these results are doubtful; see the notes after them.", "values": {"band_gap_eV": 2.47, "gap_type": "indirect", "least_direct_gap_eV": 2.7, "band_gap_with_spin_orbit_eV": null, "sizes_of_the_largest_moments_within_atomic_spheres_μB": {"Mo": 0.4}}, "structure": {"cell": {"a": 8.18, "b": 6.383, "c": 7.75, "beta": 102.42}, "sites": [["Li", "2a", 0, 0, 0], ["W", "2a", 0.3348, 0, 0.7672], ["Mo", "2a", 0.6448, 0, 0.208], ["P", "2a", 0.2361, 0, 0.3134], ["P", "2a", 0.7401, 0, 0.6527], ["O", "2a", 0.1539, 0, 0.845], ["O", "2a", 0.2264, 0, 0.51], ["O", "2a", 0.4158, 0, 0.2949], ["O", "2a", 0.4811, 0, 0.9752], ["O", "2a", 0.5596, 0, 0.6658], ["O", "2a", 0.7613, 0, 0.462], ["O", "2a", 0.8093, 0, 0.1097], ["O", "4b", 0.1334, 0.185, 0.2171], ["O", "4b", 0.3378, 0.3095, 0.7491]], "relaxed_in": "r²SCAN+U (U = 3 eV on W and 2.7 eV on Mo)", "starting_structure": "a calculated one from the Materials Project"}, "ground_state": {"method": "r²SCAN+U", "program": "dft", "energy_above_hull_meV_per_atom": 0, "band_gap_eV": 2.44, "band_gap_with_spin_orbit_eV": 2.4, "magnetic_order": "antiferromagnetic"}, "notes_on_the_results": {"notes": ["HSE06 can hold up moments and open a false gap in a compound of a 4d or 5d metal that is really a metal, as many ruthenates and molybdates are.", "HSE06 with spin–orbit coupling isn't set up here for magnets. The change that the coupling makes in r²SCAN+U would leave a gap of 2.43 eV, but what it does to this partly filled shell there needn't hold in HSE06."]}, "run_times": {"this_property": ["HSE06 single point with band energies, 2 runs (32 atoms, 30 k-points, bands at 4 k-points, spin-polarised): 84 s to 3.0 min each on 16 vCPUs.", "PBEsol+U single point, 2 runs (32 atoms, 9 k-points, spin-polarised): 17 to 24 s each on 4 vCPUs (Intel Xeon).", "PBEsol+U search for the lowest filling of the orbitals (32 atoms, 9 k-points, spin-polarised, light settings): 66 s on 4 vCPUs (Intel Xeon 6975P-C).", "Together these used 77 vCPU-minutes."]}}